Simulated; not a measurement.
{"material": "Pmmn Ag₃Sn(001) on Fm-3m VN(100)", "family": "joints between two conductors", "design": {"substrate": "VN", "film": "Ag3Sn", "fit": 1}, "method": "One abrupt interface between two stoichiometric slabs in vacuum, at 0 K, with the film strained to the substrate. Indices are on the axes of each space group's standard setting. Each crystal was relaxed beforehand in r²SCAN+rVV10 in VASP. The learned potential PET-MAD ranked its faces and endings, and with D3 chose the arrangement, and but for magnetic metals and some other magnets set the film's thinning and inner displacements and each slab's far face, which DFT holds as they are. r²SCAN+rVV10 in our DFT code (PAW, 480 eV, dipole correction) relaxed up to 6 Å on each side of the interface, and the same atoms of each slab alone, for up to three pairs of endings. The values are those of the pair with the highest work of separation less the cost of its two cuts, which is the potential's less what the bare slabs gain in DFT.", "check_against_measurements": {"summary": "The works were compared with published values for 30 pairs. The 6 pairs of solid elements, whose values rest on estimated surface energies, were 0.27 J/m² off (root mean square), but the 24 of a metal on a carbide, nitride or boride, mostly measured as liquid drops and then raised by 28% (the median by which the solid metals' calculated surface energies exceed their liquids' measured surface tensions), were 1.3 J/m² too high on average, and their differences hardly beat predicting none (1.15 against 1.26 J/m²). The work functions of 41 faces, nearly all of elements, were 0.31 eV off, and 0.11 eV too low on average. Works between other compounds, and the distance, are unchecked. About a fifth of the library was added after this comparison: most of its magnets, ordered alloys and semimetals, every crystal of over 24 atoms, and those with Pr, Nd or a noble gas.", "properties": {"work of separation": {"bar": "missed, with an error in a change of 1.18 J/m², against a bar of 0.45 and 1.44 for predicting no change", "least_change_taken_as_resolved": "1.45 J/m²"}, "contact potential": {"bar": "missed, with an error in a change of 0.41 eV, against a bar of 0.30 and 0.82 for predicting no change", "least_change_taken_as_resolved": "0.45 eV"}}}, "warnings": ["VN is taken to have no magnetic order, and so has no spin here, whether or not r²SCAN would give it a moment.", "Nothing tests how far the two crystals would react in time, or whether this interface could be grown. Other faces, endings or oxygen contents can give very different values."], "substrate": {"formula": "VN", "space_group": "Fm-3m", "lattice_lengths_A": [4.099, 4.099, 4.099], "face": "(100)", "cells_in_the_ending": 1, "outer_planes_before_relaxing": "VN, VN at 2.0 Å", "on_the_relaxed_bare_face": "each element's outermost atom lies at a depth of 0.0 Å for N and 0.3 Å for V", "bare_work_function_eV": 3.76}, "film": {"formula": "Ag3Sn", "space_group": "Pmmn", "lattice_lengths_A": [4.764, 6.022, 5.165], "face": "(001)", "cells_in_the_ending": 1, "outer_planes_before_relaxing": "AgSn, Ag₂ at 0.9 Å, Ag₂ at 2.6 Å", "on_the_relaxed_bare_face": "each element's outermost atom lies at a depth of 0.0 Å for Sn and 0.2 Å for Ag", "note": "The lattice lengths are the unstrained crystal's, and the bare levels the strained film's.", "bare_work_function_eV": 4.47}, "fit": "3 cells of Ag₃Sn(001) on 10 of VN(100), with [010] along [011], in 84.0 Å² and 192 atoms; the film is strained by +1.4% and −3.7% in the plane and +1.7% along its normal", "values": {"work_of_separation_J_per_m2": 1.06, "shortest_distance_across_A": 2.39, "contact_potential_eV": 0.71}, "standard_errors": {}, "definitions": {"work_of_separation_J_per_m2": "The energy to part the interface into two relaxed slabs, with the film still strained.", "shortest_distance_across_A": "The shortest distance between an atom of the substrate and one of the film.", "contact_potential_eV": "The film's work function less the substrate's, on the bare faces that join."}, "search": ["the learned potential PET-MAD, with D3's dispersion, relaxed 32 placings, and has a work of separation of 1.26 J/m² for this one", "VN ends, before relaxing and in one cell of its face, in VN, VN at 2.0 Å", "Ag₃Sn ends, before relaxing and in one cell of its face, in AgSn, Ag₂ at 0.9 Å, Ag₂ at 2.6 Å"], "other_endings": [], "bonding": "shortest distance across 2.39 Å (Sn–N, the film's atom first); contacts within 1.17 times their covalent radii and 0.7 Å of both atoms' shortest: Sn–N 2.4 per nm² at 2.39–2.41 Å, Ag–N 2.4 per nm² at 2.41–2.42 Å, Sn–V 6.0 per nm² at 2.98–3.08 Å, Ag–V 7.1 per nm² at 3.00–3.41 Å", "structure": {"cell_A": [[5.797, 0.0, 0.0], [0.0, 14.494, 0.0], [0.0, 0.0, 40.32]], "symbols": "V N V N V N V N V N V N V N V N V N V N V N V N V N V N V N V N V N V N V N V N V N V N V N V N V N V N V N V N V N V N V N V N V N V N V N V N V N V N V N V N V N V N V N V N V N V N V N V N V N V N V N V N V N V N V N V N V N V N V N V N Sn Ag Ag Ag Ag Ag Ag Sn Sn Ag Ag Ag Ag Ag Ag Sn Sn Ag Ag Ag Ag Ag Ag Sn Sn Ag Ag Ag Ag Ag Ag Sn Sn Ag Ag Ag Ag Ag Ag Sn Sn Ag Ag Ag Ag Ag Ag Sn Sn Ag Ag Ag Ag Ag Ag Sn Sn Ag Ag Ag Ag Ag Ag Sn Sn Ag Ag Ag Ag Ag Ag Sn", "substrate_atoms": 120, "positions_from_the_learned_potential_A": [[1.45, 1.45, 7.03], [0.0, 2.9, 6.79], [0.0, 14.49, 8.84], [1.45, 1.45, 8.95], [1.45, 1.45, 10.98], [0.0, 0.0, 10.98], [0.06, 14.35, 12.92], [1.56, 1.35, 13.03], [1.51, 1.32, 15.17], [0.05, 14.45, 15.03], [0.06, 14.36, 16.99], [1.55, 1.41, 17.1], [1.45, 4.35, 7.03], [0.0, 5.8, 6.79], [0.0, 2.9, 8.84], [1.45, 4.35, 8.95], [1.45, 4.35, 10.98], [-0.0, 2.9, 10.98], [0.31, 2.88, 12.9], [1.57, 4.39, 13.02], [1.51, 4.42, 15.15], [0.19, 2.88, 15.01], [0.04, 2.93, 16.99], [1.59, 4.27, 17.11], [1.45, 7.25, 7.03], [0.0, 8.7, 6.79], [0.0, 5.79, 8.84], [1.45, 7.24, 8.95], [1.45, 7.25, 10.98], [-0.0, 5.8, 10.98], [0.06, 5.89, 12.93], [1.58, 7.22, 13.03], [1.62, 7.14, 15.16], [0.07, 5.81, 15.04], [0.16, 5.7, 17.02], [1.5, 7.27, 17.11], [1.45, 10.15, 7.03], [0.0, 11.6, 6.79], [0.0, 8.69, 8.84], [1.45, 10.14, 8.95], [1.45, 10.15, 10.98], [-0.0, 8.7, 10.98], [0.1, 8.55, 12.92], [1.43, 10.13, 13.06], [1.34, 10.12, 15.2], [0.07, 8.61, 15.05], [5.72, 8.67, 17.01], [1.48, 10.12, 17.12], [1.45, 13.05, 7.03], [0.0, 0.0, 6.79], [0.0, 11.59, 8.84], [1.45, 13.04, 8.95], [1.45, 13.04, 10.98], [-0.0, 11.6, 10.98], [0.12, 11.68, 12.92], [1.58, 13.03, 13.04], [1.6, 13.12, 15.17], [0.08, 11.63, 15.04], [5.76, 11.61, 17.01], [1.51, 12.99, 17.16], [4.35, 1.45, 7.03], [2.9, 2.9, 6.79], [2.9, 14.49, 8.84], [4.35, 1.45, 8.95], [4.35, 1.45, 10.98], [2.9, -0.0, 10.98], [3.14, 0.02, 12.9], [4.5, 1.46, 13.03], [4.51, 1.55, 15.15], [3.04, 0.04, 15.03], [2.98, 14.35, 17.01], [4.46, 1.42, 17.15], [4.35, 4.35, 7.03], [2.9, 5.8, 6.79], [2.9, 2.9, 8.84], [4.35, 4.35, 8.95], [4.35, 4.35, 10.98], [2.9, 2.9, 10.98], [2.96, 2.84, 12.94], [4.49, 4.29, 13.04], [4.52, 4.25, 15.15], [2.98, 2.88, 15.04], [3.17, 2.93, 16.98], [4.46, 4.36, 17.2], [4.35, 7.25, 7.03], [2.9, 8.7, 6.79], [2.9, 5.79, 8.84], [4.35, 7.24, 8.95], [4.35, 7.25, 10.98], [2.9, 5.8, 10.98], [3.16, 5.75, 12.91], [4.37, 7.29, 13.05], [4.33, 7.27, 15.18], [3.05, 5.73, 15.03], [2.92, 5.84, 17.03], [4.42, 7.18, 17.21], [4.35, 10.15, 7.03], [2.9, 11.6, 6.79], [2.9, 8.69, 8.84], [4.35, 10.14, 8.95], [4.35, 10.15, 10.98], [2.9, 8.7, 10.98], [2.92, 8.83, 12.93], [4.45, 10.13, 13.05], [4.49, 10.13, 15.18], [2.93, 8.73, 15.05], [3.04, 8.59, 17.0], [4.37, 10.13, 17.21], [4.35, 13.05, 7.03], [2.9, 0.0, 6.79], [2.9, 11.59, 8.84], [4.35, 13.04, 8.95], [4.35, 13.04, 10.98], [2.9, 11.6, 10.98], [2.93, 11.43, 12.92], [4.38, 12.96, 13.06], [4.35, 13.0, 15.18], [2.93, 11.53, 15.06], [3.01, 11.68, 17.01], [4.41, 13.03, 17.24], [4.4, 8.18, 33.53], [1.5, 8.17, 33.33], [0.04, 5.76, 32.62], [2.97, 5.76, 32.61], [0.03, 8.17, 30.89], [2.96, 8.17, 30.88], [4.4, 5.76, 30.05], [1.5, 5.76, 29.95], [4.4, 8.17, 28.28], [1.5, 8.17, 28.22], [0.05, 5.76, 27.34], [2.96, 5.75, 27.34], [0.05, 8.17, 25.66], [2.95, 8.18, 25.66], [4.4, 5.76, 24.78], [1.5, 5.76, 24.72], [4.4, 8.19, 23.02], [1.5, 8.19, 22.97], [0.05, 5.76, 22.18], [2.96, 5.76, 22.18], [0.05, 8.19, 20.38], [2.95, 8.18, 20.37], [4.4, 5.76, 19.7], [1.51, 5.77, 19.7], [4.4, 13.01, 33.53], [1.5, 13.0, 33.33], [0.04, 10.59, 32.62], [2.97, 10.59, 32.61], [0.03, 13.0, 30.89], [2.96, 13.0, 30.88], [4.4, 10.59, 30.05], [1.5, 10.59, 29.95], [4.4, 13.0, 28.28], [1.5, 13.0, 28.22], [0.05, 10.59, 27.34], [2.96, 10.59, 27.34], [0.05, 13.0, 25.66], [2.95, 13.01, 25.66], [4.4, 10.59, 24.78], [1.5, 10.59, 24.72], [4.4, 13.01, 23.01], [1.5, 13.01, 22.88], [0.04, 10.61, 22.14], [2.95, 10.61, 22.15], [0.04, 13.01, 20.28], [2.96, 13.01, 20.29], [4.39, 10.55, 19.64], [1.5, 10.53, 19.53], [4.4, 3.35, 33.53], [1.5, 3.34, 33.33], [0.04, 0.93, 32.62], [2.97, 0.93, 32.61], [0.03, 3.34, 30.89], [2.96, 3.34, 30.88], [4.4, 0.93, 30.05], [1.5, 0.92, 29.95], [4.4, 3.34, 28.28], [1.5, 3.34, 28.22], [0.05, 0.93, 27.34], [2.96, 0.92, 27.34], [0.05, 3.34, 25.66], [2.95, 3.34, 25.66], [4.4, 0.93, 24.78], [1.5, 0.93, 24.72], [4.41, 3.33, 23.03], [1.51, 3.32, 22.96], [0.05, 0.91, 22.12], [2.96, 0.91, 22.13], [0.06, 3.34, 20.36], [2.96, 3.34, 20.38], [4.41, 0.98, 19.59], [1.52, 1.01, 19.52]], "relaxed_positions_A": [[1.45, 1.45, 7.03], [0.0, 2.9, 6.79], [0.0, 14.49, 8.84], [1.45, 1.45, 8.95], [1.45, 1.45, 10.98], [0.0, 0.0, 10.98], [-0.08, 14.37, 12.94], [1.46, 1.33, 13.01], [1.55, 1.44, 15.03], [-0.02, 14.5, 15.04], [-0.08, 14.42, 16.98], [1.46, 1.45, 17.08], [1.45, 4.35, 7.03], [0.0, 5.8, 6.79], [0.0, 2.9, 8.84], [1.45, 4.35, 8.95], [1.45, 4.35, 10.98], [0.0, 2.9, 10.98], [0.2, 2.89, 12.98], [1.47, 4.46, 13.0], [1.39, 4.41, 15.07], [0.02, 2.85, 15.03], [-0.09, 2.95, 16.96], [1.46, 4.31, 17.06], [1.45, 7.25, 7.03], [0.0, 8.7, 6.79], [0.0, 5.79, 8.84], [1.45, 7.24, 8.95], [1.45, 7.25, 10.98], [0.0, 5.8, 10.98], [-0.07, 5.91, 12.94], [1.47, 7.27, 13.01], [1.5, 7.18, 15.08], [-0.05, 5.86, 15.04], [-0.03, 5.64, 17.01], [1.44, 7.28, 17.07], [1.45, 10.15, 7.03], [0.0, 11.6, 6.79], [0.0, 8.69, 8.84], [1.45, 10.14, 8.95], [1.45, 10.15, 10.98], [0.0, 8.7, 10.98], [-0.1, 8.58, 12.94], [1.27, 10.15, 13.03], [1.34, 10.19, 15.09], [-0.02, 8.64, 15.08], [5.64, 8.65, 17.02], [1.42, 10.15, 17.11], [1.45, 13.05, 7.03], [0.0, 0.0, 6.79], [0.0, 11.59, 8.84], [1.45, 13.04, 8.95], [1.45, 13.04, 10.98], [0.0, 11.6, 10.98], [-0.07, 11.74, 12.92], [1.47, 13.03, 13.01], [1.43, 13.04, 15.11], [-0.04, 11.65, 15.06], [5.69, 11.68, 17.03], [1.44, 13.05, 17.12], [4.35, 1.45, 7.03], [2.9, 2.9, 6.79], [2.9, 14.49, 8.84], [4.35, 1.45, 8.95], [4.35, 1.45, 10.98], [2.9, 0.0, 10.98], [3.05, -0.02, 12.92], [4.37, 1.48, 13.02], [4.28, 1.44, 15.14], [2.89, -0.04, 15.04], [3.0, 14.43, 17.01], [4.35, 1.45, 17.23], [4.35, 4.35, 7.03], [2.9, 5.8, 6.79], [2.9, 2.9, 8.84], [4.35, 4.35, 8.95], [4.35, 4.35, 10.98], [2.9, 2.9, 10.98], [2.77, 2.89, 12.98], [4.38, 4.31, 13.03], [4.44, 4.32, 15.17], [2.9, 2.96, 15.04], [3.03, 2.96, 16.98], [4.31, 4.38, 17.27], [4.35, 7.25, 7.03], [2.9, 8.7, 6.79], [2.9, 5.79, 8.84], [4.35, 7.24, 8.95], [4.35, 7.25, 10.98], [2.9, 5.8, 10.98], [3.05, 5.81, 12.94], [4.25, 7.3, 13.07], [4.22, 7.29, 15.21], [2.93, 5.75, 15.06], [2.94, 5.93, 17.02], [4.38, 7.21, 17.28], [4.35, 10.15, 7.03], [2.9, 11.6, 6.79], [2.9, 8.69, 8.84], [4.35, 10.14, 8.95], [4.35, 10.15, 10.98], [2.9, 8.7, 10.98], [2.82, 8.92, 12.97], [4.39, 10.15, 13.06], [4.45, 10.16, 15.19], [2.86, 8.76, 15.04], [2.97, 8.65, 16.98], [4.33, 10.16, 17.26], [4.35, 13.05, 7.03], [2.9, 0.0, 6.79], [2.9, 11.59, 8.84], [4.35, 13.04, 8.95], [4.35, 13.04, 10.98], [2.9, 11.6, 10.98], [2.83, 11.37, 12.96], [4.26, 12.98, 13.07], [4.29, 13.05, 15.2], [2.89, 11.57, 15.05], [2.95, 11.66, 17.01], [4.33, 13.04, 17.32], [4.34, 8.24, 33.51], [1.44, 8.23, 33.3], [-0.02, 5.82, 32.6], [2.91, 5.82, 32.59], [-0.03, 8.23, 30.86], [2.91, 8.23, 30.86], [4.34, 5.82, 30.03], [1.44, 5.81, 29.93], [4.34, 8.23, 28.26], [1.44, 8.23, 28.2], [-0.01, 5.82, 27.32], [2.9, 5.81, 27.32], [-0.0, 8.23, 25.64], [2.89, 8.23, 25.64], [4.34, 5.82, 24.76], [1.44, 5.82, 24.7], [4.34, 8.24, 22.96], [1.44, 8.23, 22.97], [-0.0, 5.82, 22.12], [2.9, 5.82, 22.12], [0.01, 8.25, 20.36], [2.88, 8.25, 20.35], [4.35, 5.82, 19.67], [1.45, 5.83, 19.6], [4.34, 13.07, 33.51], [1.44, 13.06, 33.3], [-0.02, 10.65, 32.6], [2.91, 10.65, 32.59], [-0.03, 13.06, 30.86], [2.91, 13.06, 30.86], [4.34, 10.65, 30.03], [1.44, 10.65, 29.93], [4.34, 13.06, 28.26], [1.44, 13.06, 28.2], [-0.01, 10.65, 27.32], [2.9, 10.64, 27.32], [-0.0, 13.06, 25.64], [2.89, 13.07, 25.64], [4.34, 10.65, 24.76], [1.44, 10.65, 24.7], [4.34, 13.07, 22.93], [1.45, 13.07, 22.9], [-0.01, 10.66, 22.1], [2.89, 10.66, 22.1], [-0.0, 13.07, 20.28], [2.9, 13.08, 20.28], [4.33, 10.62, 19.63], [1.43, 10.61, 19.47], [4.34, 3.41, 33.51], [1.44, 3.4, 33.3], [-0.02, 0.99, 32.6], [2.91, 0.98, 32.59], [-0.03, 3.4, 30.86], [2.91, 3.4, 30.86], [4.34, 0.99, 30.03], [1.44, 0.98, 29.93], [4.34, 3.4, 28.26], [1.44, 3.4, 28.2], [-0.01, 0.99, 27.32], [2.9, 0.98, 27.32], [-0.0, 3.4, 25.64], [2.89, 3.4, 25.64], [4.34, 0.99, 24.76], [1.44, 0.99, 24.7], [4.35, 3.39, 22.96], [1.45, 3.4, 22.96], [0.0, 0.98, 22.09], [2.9, 0.98, 22.1], [0.02, 3.39, 20.34], [2.89, 3.39, 20.35], [4.36, 1.02, 19.61], [1.46, 1.04, 19.44]], "largest_force_eV_per_A": 0.168}, "run_times": ["structure search with the learned potential PET-MAD and D3 (192 atoms): 468 s on 16 vCPUs (AMD EPYC).", "r²SCAN+rVV10 relaxation of a slab in our DFT code, 3 runs (72 to 192 atoms): 120 to 3,570 s each on 16 vCPUs (AMD EPYC).", "r²SCAN+rVV10 single point of a slab in our DFT code, 3 runs (72 to 192 atoms): 70 to 392 s each on 16 vCPUs (AMD EPYC)."]}